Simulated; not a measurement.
{"formula": "WSe2", "space_group": "P6_3/mmc", "property": "point defect", "of": {"defect": "Se on W's site"}, "method": {"name": "r²SCAN+rVV10 supercell at one k-point, searched from several starting structures in PBEsol, corrected for its size, and set against HSE06's band edges, with the energies of the states that are stable or nearly so from a larger supercell of 114 atoms", "program": "VASP 6.6.1, with our DFT code for the band edges and the permittivity, and pydefect 0.10.1 for the correction", "known_error": "This sort of defect wasn't checked systematically, but donors' levels deeper than 0.1 eV were 0.4 eV from measured ones on average, and anion vacancies' 0.6 eV; formation energies were 0.5 eV off for Schottky and Frenkel pairs, nearly all in halides, and a like calculation of neutral oxygen vacancies was 0.8 eV off; those tests had no larger supercell."}, "notes": ["Charges from +2 to −2 were calculated, in a supercell of 54 atoms whose images lie 9.9 Å apart. There, at one mean-value k-point, away from Γ, VASP relaxed 20 defect structures with PBEsol, and then, with r²SCAN+rVV10, the best at each charge that the defect held. A relaxation stops, often at its first step in the second functional, once it is predicted to gain under 4 meV more in the first or 8 meV in the second, and that gain is counted. One that runs out of steps may have up to 50 meV left. The size correction (after Kumagai and Oba) uses a static permittivity of 6.4 to 14.6 by axis.", "The remaining notes are on the crystal's structure and ground state.", "The gap in r²SCAN+rVV10 is typically 20 to 30% too narrow, by our tests."], "caution": "Some of these results are doubtful; see the notes after them.", "structure": {"cell": {"a": 3.3, "c": 13.149}, "sites": [["W", "2c", "1/3", "2/3", 0.25], ["Se", "4f", "1/3", "2/3", 0.6233]], "relaxed_in": "r²SCAN+rVV10", "starting_structure": "a measured one from the Crystallography Open Database"}, "values": {"host_band_gap_eV": 1.5, "stable_charges": [0, -1, -2], "transition_levels": [{"charges": "0/-1", "above_valence_band_eV": 0.84, "below_conduction_band_eV": 0.66}, {"charges": "-1/-2", "above_valence_band_eV": 1.46, "below_conduction_band_eV": 0.04}], "formation_energy_with_fermi_level_at_valence_band_top_eV": {"+2": 3.43, "0": 3.06, "-1": 3.9, "-2": 5.37}, "formation_energy_with_fermi_level_in_mid_gap_eV": 3.06, "growth_for_these_energies": {"favours_the_defect": "most", "chemical_potentials_from_elements_at_0_K_eV": {"Se": 0.0, "W": -1.84}, "in_equilibrium_with": ["elemental Se"]}, "opposite_growth": {"chemical_potentials_from_elements_at_0_K_eV": {"Se": -0.92, "W": 0.0}, "in_equilibrium_with": ["elemental W"], "adds_to_formation_energy_eV": 2.76}, "unpaired_electrons": {"0": 0, "-1": 1, "-2": 0}, "capture_of_a_carrier": {"charge_before": -1, "captures": "hole", "zero_phonon_line_eV": 0.85, "relaxation_energy_eV": 0.03, "mean_phonon_energy_meV": null, "huang_rhys_factor": null, "classical_barrier_to_nonradiative_capture_eV": null, "emission_peak_if_radiative_eV": 0.82, "emission_width_at_300_K_eV": 0.09}}, "ground_state": {"method": "r²SCAN+rVV10", "program": "our DFT code", "energy_above_hull_meV_per_atom": 0, "magnetic_order": "none"}, "notes_on_the_results": {"notes": ["Aligned by the mean electrostatic potential, HSE06's valence-band top lies 0.18 eV below r²SCAN+rVV10's, and its conduction-band bottom 0.20 eV above r²SCAN+rVV10's, whose gap is 1.12 eV with the supercell's settings. These values leave out spin–orbit coupling, which narrows the ground state's gap by 0.08 eV. Unless it is said below, a deep level stays put while those edges move, so its depth changes by that edge's shift.", "With r²SCAN+rVV10, VASP also relaxed the states that are stable or nearly so in a larger supercell, of 114 atoms whose images lie 14.4 Å apart, and corrected them likewise. That changed their energies by +0.07 eV at +1, −0.01 eV at 0, −0.01 eV at −1 and +0.02 eV at −2. The results include those changes, while the structures, the relaxation that follows a capture and any other state's energy are the first cell's. Counting from the valence-band top, the first cell alone gave (0/−1) at 0.85 eV; (−1/−2) at 1.43 eV.", "No positive state was found to be stable in the gap (though the crossing (+1/0) lies only 0.18 eV inside the valence band).", "At a charge of 0, it has 4 Se at 2.52 Å and 2 W at 2.75 Å, where W had 6 Se at 2.53 Å, and lies 0.7 Å off the site. At a charge of −1, with one unpaired electron and 73% of the atoms' spin on two W, it has 4 Se at 2.52 Å and 2 W at 2.76 Å, where W had 6 Se at 2.53 Å, and lies 0.7 Å off the site. At a charge of −2, it has 4 Se at 2.52 Å and 2 W at 2.76 to 2.79 Å, where W had 6 Se at 2.53 Å, and lies 0.7 Å off the site.", "At a charge of −1 the defect can capture a hole from the valence-band top, which frees 0.85 eV. The atoms then move, by 0.8 amu^½ Å in mass-weighted distance, and give 0.03 eV to phonons, so the emission peaks at 0.82 eV. They relax too little within the cell for the phonons' energy to be told from noise, but by a classical estimate the band is 0.09 eV wide at half its height at 300 K. As it came, that energy is 24 meV, for a Huang–Rhys factor of 1.1, which is only for information. The two states' parabolas cross 6.2 eV up, which is the classical barrier to capture without light. Any error in HSE06's gap passes into these energies. With so little relaxation the barrier can't be told from noise either. In our tests in GaN, this method's emission peaks were 0.15 to 0.9 eV too low.", "That near the conduction-band bottom, and at so high a charge, (−1/−2) may not lie in the gap at all, given the error of the correction for the cell's size.", "These numbers aren't settled, and are only for information. With the Fermi level at the valence-band top, the formation energy came out at 3.24 eV at a charge of +1.", "At a charge of +2, where it isn't stable, the last carriers may be the band's own, which only so small a cell holds near the defect. The level (−1/−2) lies inside r²SCAN's own conduction band, and would leave the gap if it moved with that edge to HSE06's. Only the nearest neighbours are listed, so longer bonds may be left out."]}, "run_times": {"this_property": ["Our DFT code, r²SCAN single point, 2 runs (6 atoms): 4 s (363 k-points) and 6 s (98 k-points) on 4 vCPUs.", "Our DFT code, r²SCAN single point with band energies, 3 runs (6 atoms): from 4 s (98 k-points, bands at 27 k-points) to 15 s (243 k-points, bands at 4 k-points) on 4 vCPUs, summing to 28 s.", "Our DFT code, HSE06 single point with band energies (6 atoms, 128 k-points, bands at 3 k-points): 21 s on 16 vCPUs (AMD EPYC).", "Our DFT code, r²SCAN DFPT Γ-point phonons, permittivity and Born charges with their ground state (6 atoms, 128 k-points, 128-point k-mesh for the density and further k-points of its own for the field's response): 44 s on 4 vCPUs (AMD EPYC 9R45).", "pydefect, finite-size charge corrections, 21 runs: 2 to 3 s each on 4 vCPUs, summing to 45 s.", "Its runs, timed or not, include those on the perfect crystal, and any on an element, but not those behind its hull of competing phases."]}}